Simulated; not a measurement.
{"material": "A free film of antipolar orthorhombic (Pbca) Hf0.5Zr0.5O2 with (011) faces, 8 layers of cations thick, at its crystal's own lattice, with 6 × (H2O taken up) on each face of the cell", "series": ["A free film of antipolar orthorhombic (Pbca) Hf0.5Zr0.5O2 with (011) faces, 8 layers of cations thick, at its crystal's own lattice, with both faces ended alike. What changes is the ending.", "A free film of a compound in the phase antipolar orthorhombic (Pbca) with (011) faces, 8 layers of cations thick, at its crystal's own lattice, with 6 × (H2O taken up) on each face of the cell. What changes is the compound.", "A free film of antipolar orthorhombic (Pbca) Hf0.5Zr0.5O2 with (011) faces, 8 layers of cations thick, at its crystal's own lattice, with n × (H2O taken up) on each face of the cell. What changes is the number n."], "method": "Plane-wave PAW DFT in VASP 6.6.1, with static nuclei and a 600 eV cutoff, on a neutral periodic film of Zr16Hf16O76H24 with 14 Å of vacuum and a dipole correction. It was cut from the crystal's r²SCAN+rVV10 structure (indexed on a cell of 10.023, 5.238 and 5.063 Å at 90.0°, 90.0° and 90.0°), with a face of 7.286 × 10.023 Å at 90.0°. Hf and Zr fill alternate planes, which cross the film. Energies are on a 1×1 k-mesh that is shifted off Γ. Levels are on a 2×2 one with Γ, which can miss a band's edge, and so are HSE06's energies, as differences from r²SCAN+rVV10's. One-shot HSE06 is HSE06's energy and levels on r²SCAN+rVV10's orbitals, without self-consistency. There is no vibrational energy, substrate or electrode. The learned potential PET-MAD, with an electrostatic term of ours, relaxed 4152 arrangements of a face on 3 cuts of the crystal, with the inside held, and then 96 whole films. It also relaxed 4 starts made from the forms that like films take at another thickness or strain, in a smaller cell or in a like compound, or from its own with Hf and Zr exchanged. With steps from PET-MAD, r²SCAN+rVV10 relaxed 10 structures, and this is the lowest that keeps the phase. The others ended +0.02, +0.04, +0.12, +0.12, +0.14, +0.14, +0.16, +0.17 and +0.20 eV from it. No larger cell was searched, and no other phase unless this film or a like one fell into it. Every atom was free, with no symmetry. The other functionals' values are single points on that structure and on its crystal's. By our own marks, a film keeps its phase if at most a twentieth of its middle layers' bonds break, as few are new, and as vectors they lie within 0.35 Å of the crystal's on average. A bond that moves by over 1.2 Å counts as broken.", "known_errors": ["r²SCAN+rVV10's adsorption energies of water, with no vibrations, against 10 heats measured on oxides' powders: 39% off on average (our mark is 25%), and 10 are too large in size; the changes between them are 59% off (mark 50%), and 26 of 33 go the right way. This missed our marks.", "r²SCAN+rVV10's adsorption energies of water and ammonia, with no vibrations, against 6 from thermal desorption off single faces of TiO2 and MgO: 24% off on average (our mark is 25%), and 5 are too large in size; the changes between them are 40% off (mark 50%), and 6 of 6 go the right way. This met our marks.", "r²SCAN+rVV10's surface energies with water, against 7 measured on powders: 62% off on average (our mark is 25%), and 0 are too large in size; the changes between them are 92% off (mark 50%), and 13 of 17 go the right way. This missed our marks.", "The crystals' ionisation energies in HSE06, one-shot or self-consistent, against 9 from photoemission on oxides and GaN: 7% off on average (our mark is 10%), and 3 are too large in size; the changes between them are 71% off (mark 50%), and 24 of 27 go the right way. This missed our marks.", "A search with twice the effort, from another seed, found a lower form, by over 0.02 J/m², in 3 of 34 films with an ending or moved ions that keep their phase. The largest gain was 0.09 J/m², or 8% of their mean surface energy.", "The records give the forms so found, but a film with no such start may have missed as much.", "With hydrogen on the faces, the levels depend on which of several nearly tied arrangements is lowest. In 33 of our first 94 watered films with several forms, those within 0.1 eV of each other differed by over 0.5 eV in the vacuum's step, and by up to 1.9 eV, or 30% of an ionisation energy.", "In PBEsol, Quantum ESPRESSO's energies for each area differ from VASP's by 1.1% on average, in 82 of our bare films.", "On average over the 306 of our bare Hf0.5Zr0.5O2 films that had both, one-shot HSE06 differs from self-consistent HSE06 by 0.2% in the energy for each area, +0.05 eV (+0.6%) in the ionisation energy and +0.13 eV (+2.4%) in the gap."], "doubts": ["It was cut through a plane of cations, which left at least one face grooved or stepped, with its outer plane only partly filled. Its layers here are equal groups of cations in order of their heights as cut, and one may span two planes."], "thickness_at_the_crystal's_density_nm": 1.46, "r²SCAN+rVV10_phase": "Of the 154 bonds that its middle has as cut, it has broken 0, and it has made 0 new. As vectors they lie 0.04 Å from the crystal's. The coordination there is 6.8. So it keeps its phase.", "energies": {"about": "The film's energy over that of its crystal and the gases, for the area of its two faces, so it's their mean. The cell takes up 12 H2O, as free molecules at 0 K.", "surface_energy_J_per_m2": {"r²SCAN+rVV10": -0.103, "r²SCAN": -0.176, "PBEsol": -0.232, "LDA": -0.492, "one-shot HSE06": -0.079}, "the_compound's_usual_phase": "monoclinic (P2₁/c)", "the_film's_energy_over_that_phase's_crystal_and_the_gases_meV_per_cation": {"r²SCAN+rVV10": -7.7, "r²SCAN": -9.3, "PBEsol": -25.2, "LDA": -113.2, "one-shot HSE06": 32.1}, "its_own_crystal's_part_of_that_meV_per_cation": {"r²SCAN+rVV10": 21.6, "r²SCAN": 40.9, "PBEsol": 40.9, "LDA": 26.8, "one-shot HSE06": 54.8}, "coverage": "8.22 × (H2O taken up) per nm²", "energy_of_the_change_from_the_bare_film_eV": {"for": "each (H2O taken up)", "r²SCAN+rVV10": -1.519, "r²SCAN": -1.365, "PBEsol": -1.331, "LDA": -1.726, "one-shot HSE06": -1.182, "methods_agree_on_the_sign": "yes"}}, "r²SCAN+rVV10_stress": {"about": "The film's stress beyond its crystal's, as the mean of its two faces. It's positive where a face would shrink, and x is along the cell's first axis.", "surface_stress_N_per_m": {"xx": 1.14, "yy": 0.12, "xy": 0.0}}, "levels_eV": {"the_top's_vacuum_over_the_bottom's": {"r²SCAN+rVV10": -0.11, "r²SCAN": -0.11, "PBEsol": -0.1, "LDA": -0.1}, "about_the_edges": "Against the vacuum beside each face. The film's own edges are its last filled and first empty levels, wherever in the film they lie. The crystal's edges are those of the bulk, placed by the mean potential at the middle layers' cations, so they leave out surface states and confinement.", "the_film's_own_edges": {"r²SCAN+rVV10": {"top": {"ionisation_energy": 5.7, "electron_affinity": 1.17}, "bottom": {"ionisation_energy": 5.81, "electron_affinity": 1.28}, "gap": 4.53}, "one-shot HSE06": {"top": {"ionisation_energy": 6.46, "electron_affinity": 0.7}, "bottom": {"ionisation_energy": 6.57, "electron_affinity": 0.82}, "gap": 5.75}}, "the_crystal's_edges": {"r²SCAN+rVV10": {"top": {"ionisation_energy": 5.65, "electron_affinity": 1.19}, "bottom": {"ionisation_energy": 5.76, "electron_affinity": 1.3}, "gap": 4.47}, "one-shot HSE06": {"top": {"ionisation_energy": 6.4, "electron_affinity": 0.72}, "bottom": {"ionisation_energy": 6.52, "electron_affinity": 0.83}, "gap": 5.68}}, "change_in_the_crystal's_ionisation_energy_from_the_bare_film_as_the_faces'_mean": {"r²SCAN+rVV10": -1.44, "one-shot HSE06": -1.45, "methods_agree_on_the_sign": "yes"}}, "r²SCAN+rVV10_structure": {"about": "Coordinations are Hoppe's effective ones, with their weighted bond lengths. An anion's charge is Bader's, with its hydrogens'. A face's anions are those down to 1.2 Å under its outer layer of cations.", "space_group_within_0.05_A": "P1", "its_cut_leaves_two_like_faces": true, "the_crystal": {"coordination": 6.9, "bond_A": 2.141, "bader_charge_e": 2.67, "anions": ["8 O on 3 cations at 2.11 Å, -1.33 e", "8 O on 4 cations at 2.18 Å, -1.34 e"]}, "layers_of_cations_from_the_top": {"coordination": [6.5, 6.8, 6.8, 6.8, 6.8, 6.8, 6.8, 6.5], "bond_A": [2.128, 2.143, 2.139, 2.14, 2.141, 2.14, 2.143, 2.135], "bader_charge_e": [2.66, 2.67, 2.67, 2.67, 2.67, 2.67, 2.67, 2.67]}, "each_face's_anions_and_any_foreign_ones_inside": {"top": ["6 O on 3 cations at 2.12 Å, -1.31 e", "2 O on 4 cations at 2.16 Å, -1.34 e", "3 OH on 1 cation at 2.12 Å, -0.70 e", "3 OH on 2 cations at 2.18 Å, -0.70 e", "3 OH2 on 1 cation at 2.31 Å, +0.00 e"], "bottom": ["6 O on 3 cations at 2.12 Å, -1.30 e", "2 O on 4 cations at 2.16 Å, -1.34 e", "3 OH on 1 cation at 2.13 Å, -0.70 e", "3 OH on 2 cations at 2.18 Å, -0.70 e", "3 OH2 on 1 cation at 2.31 Å, +0.00 e"]}, "cell_A": [[7.286, 0.0, 0.0], [0.0, 10.023, 0.0], [0.0, 0.0, 33.8]], "fractional_positions": {"H": "0.7479 0.3558 0.7929; 0.2403 0.2981 0.7927; 0.9577 0.3889 0.7809; 0.5340 0.1883 0.7451; 0.1259 0.6748 0.7405; 0.9851 0.2112 0.7393; 0.9470 0.9719 0.7372; 0.3583 0.9982 0.7241; 0.5789 0.7242 0.7231; 0.0900 0.8681 0.7177; 0.5321 0.9129 0.7119; 0.8225 0.8051 0.6797; 0.1607 0.3077 0.3209; 0.4486 0.4139 0.2907; 0.8852 0.3689 0.2821; 0.4040 0.2255 0.2790; 0.6197 0.5006 0.2775; 0.0234 0.4733 0.2614; 0.9946 0.7162 0.2607; 0.8527 0.1749 0.2600; 0.4390 0.6918 0.2555; 0.0268 0.8954 0.2207; 0.2385 0.8651 0.2096; 0.7471 0.8008 0.2071", "O": "0.8243 0.4155 0.7778; 0.1633 0.3400 0.7732; 0.5281 0.2847 0.7457; 0.0554 0.9675 0.7209; 0.4891 0.0073 0.7193; 0.8964 0.2033 0.7181; 0.5083 0.5116 0.7162; 0.1394 0.7197 0.7155; 0.0200 0.4682 0.7135; 0.5880 0.7718 0.6983; 0.2672 0.2118 0.6901; 0.7713 0.5286 0.6643; 0.6454 0.2901 0.6638; 0.2706 0.4773 0.6628; 0.7548 0.0263 0.6597; 0.9107 0.7917 0.6580; 0.2507 0.9902 0.6572; 0.2673 0.7132 0.6376; 0.0096 0.2840 0.6355; 0.6275 0.7161 0.6096; 0.0007 0.5212 0.6084; 0.5096 0.9776 0.6084; 0.5065 0.4787 0.6082; 0.0047 0.0246 0.6080; 0.3887 0.2129 0.6080; 0.0010 0.7910 0.5812; 0.7492 0.2141 0.5807; 0.2566 0.5240 0.5566; 0.7556 0.4795 0.5565; 0.1223 0.2928 0.5542; 0.3743 0.7902 0.5535; 0.7399 0.9794 0.5532; 0.2449 0.0252 0.5528; 0.7432 0.7112 0.5278; 0.4900 0.2913 0.5276; 0.9961 0.9786 0.5016; 0.4961 0.0256 0.5012; 0.4839 0.5259 0.5007; 0.1147 0.7130 0.5003; 0.8616 0.2097 0.5000; 0.9870 0.4781 0.4994; 0.4850 0.7939 0.4733; 0.2317 0.2137 0.4732; 0.2404 0.4803 0.4487; 0.7380 0.5250 0.4482; 0.6035 0.2932 0.4468; 0.8548 0.7898 0.4460; 0.2242 0.9790 0.4455; 0.7265 0.0243 0.4444; 0.2260 0.7119 0.4202; 0.9736 0.2884 0.4195; 0.9748 0.5243 0.3938; 0.9791 0.0208 0.3934; 0.4765 0.9796 0.3930; 0.4738 0.4778 0.3925; 0.5876 0.7166 0.3924; 0.3487 0.2137 0.3909; 0.9651 0.7856 0.3654; 0.7076 0.2169 0.3635; 0.7304 0.4926 0.3443; 0.0680 0.2965 0.3418; 0.2281 0.5284 0.3416; 0.7085 0.9784 0.3390; 0.2110 0.0289 0.3369; 0.3332 0.7884 0.3364; 0.7063 0.7126 0.3105; 0.3949 0.2714 0.3041; 0.9626 0.9701 0.2879; 0.4698 0.0131 0.2855; 0.8347 0.2202 0.2847; 0.4895 0.5087 0.2833; 0.0826 0.7078 0.2821; 0.9184 0.4684 0.2786; 0.4458 0.7881 0.2545; 0.8214 0.8417 0.2272; 0.1591 0.9236 0.2244", "Hf": "0.2868 0.3810 0.7188; 0.0413 0.6073 0.6670; 0.0240 0.1077 0.6664; 0.7749 0.3834 0.6131; 0.7726 0.8923 0.6107; 0.5206 0.6179 0.5589; 0.5143 0.1168 0.5580; 0.2577 0.3869 0.5050; 0.2607 0.8869 0.5039; 0.0021 0.6170 0.4506; 0.9974 0.1159 0.4503; 0.7445 0.3873 0.3967; 0.7428 0.8847 0.3961; 0.4901 0.6123 0.3434; 0.4820 0.1149 0.3424; 0.2319 0.8924 0.2889", "Zr": "0.7485 0.3912 0.7123; 0.4976 0.6157 0.6590; 0.4917 0.1107 0.6579; 0.2390 0.3833 0.6049; 0.2358 0.8860 0.6046; 0.9837 0.6168 0.5508; 0.9792 0.1178 0.5506; 0.7208 0.3859 0.4973; 0.7235 0.8859 0.4963; 0.4672 0.6179 0.4433; 0.4608 0.1189 0.4424; 0.2089 0.3921 0.3905; 0.2060 0.8827 0.3883; 0.9579 0.6082 0.3346; 0.9391 0.1099 0.3340; 0.6927 0.8826 0.2821"}}, "run_times": ["a crystal's r²SCAN+rVV10 relaxation in VASP, with steps from PET-MAD, 2 runs (12 to 24 atoms): 255 to 776 s each on 16 vCPUs (AMD EPYC).", "a search of the faces with the learned potential PET-MAD, 10 runs (96 to 132 atoms): 537 to 2,753 s each on 16 vCPUs (AMD EPYC, Intel Xeon).", "a film's r²SCAN+rVV10 relaxation in VASP, with steps from PET-MAD, 7 runs (96 atoms): 887 to 2,197 s each on 16 vCPUs (AMD EPYC, Intel Xeon).", "a film's r²SCAN+rVV10 relaxation in VASP, with steps from PET-MAD, 10 runs (132 atoms): 625 to 1,995 s each on 32 vCPUs (AMD EPYC, Intel Xeon).", "relaxations with the learned potential PET-MAD, 6 runs (96 to 132 atoms): 50 to 136 s each on 8 vCPUs (AMD EPYC, Intel Xeon).", "a film's single points in VASP, in r²SCAN+rVV10, r²SCAN, PBEsol and the LDA, with Bader's charges by critic2 (132 atoms): 2,713 s on 32 vCPUs (Intel Xeon).", "a film's one-shot HSE06 single point in VASP, after one in r²SCAN+rVV10, 2 runs (96 to 132 atoms): 2,937 to 4,404 s each on 32 vCPUs (AMD EPYC, Intel Xeon).", "a crystal's single points in VASP, in r²SCAN+rVV10, r²SCAN, PBEsol and the LDA, with Bader's charges by critic2 (24 atoms): 464 s on 8 vCPUs (AMD EPYC).", "a crystal's one-shot HSE06 single point in VASP, after one in r²SCAN+rVV10, 2 runs (24 atoms): 281 to 757 s each on 16 vCPUs (AMD EPYC, Intel Xeon).", "a crystal's single points in VASP, in r²SCAN+rVV10, r²SCAN, PBEsol and the LDA, with Bader's charges by critic2, 2 runs (12 to 24 atoms): 322 to 505 s each on 16 vCPUs (AMD EPYC).", "a crystal's one-shot HSE06 single point in VASP, after one in r²SCAN+rVV10 (12 atoms): 210 s on 8 vCPUs (AMD EPYC).", "a film's single points in VASP, in r²SCAN+rVV10, r²SCAN, PBEsol and the LDA, with Bader's charges by critic2 (96 atoms): 2,984 s on 16 vCPUs (Intel Xeon).", "a molecule's r²SCAN+rVV10 relaxation in VASP, and its single points in the other functionals (3 atoms): 457 s on 16 vCPUs (AMD EPYC)."]}